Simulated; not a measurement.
{"formula": "MnBr2", "space_group": "P-3m1", "property": "relaxed structure and ground state", "method": {"name": "PBEsol", "program": "dft", "in_general": "The crystal is relaxed with density functional theory in a plane-wave PAW code, using PBEsol, a GGA functional, with spin. DFT starts from a learned potential's guess (PET-MAD or PET-OMat) where that lies near the starting structure, and from the starting structure too where the guess goes far. A few collinear magnetic orders are tried wherever a moment survives, and the relaxation keeps the starting symmetry unless such an order lowers it. All this is at 0 K, for perfectly ordered crystals, without zero-point energy, spin–orbit coupling, a Hubbard U or long-range dispersion forces."}, "caution": "Some of these results are doubtful; see the notes after them.", "structure": {"cell": {"a": 3.783, "c": 6.512}, "sites": [["Mn", "1a", 0, 0, 0], ["Br", "2d", "1/3", "2/3", 0.2304]], "relaxed_in": "PBEsol", "starting_structure": "a calculated one from the Materials Project", "before_relaxation": {"space_group": "P-3m1", "cell": {"a": 3.871, "c": 6.483}, "sites": [["Mn", "1a", 0, 0, 0], ["Br", "2d", "1/3", "2/3", 0.2321]]}}, "values": {"volume_Å3_per_atom": 26.9, "density_g_per_cm3": 4.42, "formation_energy_eV_per_atom": -0.68, "band_gap_eV": 1.8, "least_direct_gap_eV": 1.82, "magnetic_order": "antiferromagnetic", "net_spin_moment_μB_per_formula_unit": 0.0, "largest_atomic_spin_moment_μB": 4.33}, "notes_on_the_results": {"notes": ["Relaxed MnBr₂: space group P-3m1, 3 atoms in the primitive cell, 26.90 Å³ per atom, 4.42 g/cm³", "Neighbours: Mn has 6 Br at 2.65 Å [MnBr₆ octahedron]. Br has 3 Mn at 2.65 Å. The shortest Mn–Mn distance is 3.78 Å.", "The strongest bonds, judged by their lengths, form layers, and the shortest contact between those is Br–Br at 4.14 Å.", "DFT ends in this structure both from the starting structure and from a learned potential's guess.", "Formation energy: −0.680 eV per atom, from α-Mn (space group I-43m, taken as ferrimagnetic, unlike the real metal) and solid Br₂ (space group Cmce).", "Magnetism: antiferromagnetic, with no net moment. Spins are opposed in 2/3 of the Mn–Mn pairs at 3.78 Å. The moments within atomic spheres, whose radii are about 0.4 of each atom's shortest bond and so grow with it, are Mn ±4.33, Br ±0.03 μB.", "This is the lowest state found from six collinear starts. On the structure relaxed from parallel spins, rougher runs with fewer k-points give the states these energies in meV per Mn, by the share of Mn–Mn pairs that are opposed: this order (2/3 at 3.80 Å, all at 6.53 Å and 1/3 at 6.58 Å), −24; 2/3 at 3.80 Å, none at 6.53 Å and 1/3 at 6.58 Å, −24; 2/3 at 3.80 Å, none at 6.53 Å and 2/3 at 6.58 Å, −22; 2/3 at 3.80 Å, all at 6.53 Å and 2/3 at 6.58 Å, −21; parallel, 0. With each relaxed and with the full k-points, this state lies 25 meV per Mn below parallel spins. The list leaves out further states, from −2.4 up.", "By our own fit to the orders' energies, the Mn–Mn pairs at 3.80 Å favour opposed spins, yet this order has 1/3 of them parallel. So a non-collinear order, which this search leaves out, is likely to be lower.", "This order strains the crystal by up to 0.3% and shifts atoms by up to 0.03 Å, which is averaged out in the structure above. Before that averaging, Mn has 6 Br (4 at 2.64 and 2 at 2.67 Å).", "Band gap (PBEsol): 1.80 eV, indirect. The least direct gap is 1.82 eV. That is in the zone of the magnetic cell, which is 4 times as large as the crystal's primitive cell and folds its bands."]}, "run_times": {"this_calculation": ["PBEsol single point, 13 runs (spin-polarised): from 3 s (3 atoms, 144 k-points) to 6 s (12 atoms, 36 k-points, light settings) on 4 vCPUs, summing to 52 s.", "PBEsol relaxation, 5 runs (spin-polarised): from 4 s (3 atoms, 144 k-points, 2 steps) to 7 s (6 atoms, 54 k-points, 7 steps) on 4 vCPUs, summing to 29 s.", "PBEsol relaxation, 3 runs (spin-polarised): from 9 s (12 atoms, 30 k-points, 8 steps) to 13 s (6 atoms, 288 k-points, 4 steps) on 16 vCPUs, summing to 31 s.", "PBEsol single point with band energies, 3 runs (12 atoms, 144 k-points, spin-polarised): from 6 s (bands at 20 k-points) to 12 s (bands at 78 k-points) on 16 vCPUs (AMD EPYC), summing to 25 s.", "Together these used 20 vCPU-minutes."]}}